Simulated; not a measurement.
{"subject": "Diffusion of one Co adatom on Cu(100) with Bi in a quarter of its top layer", "series": ["Adatoms on Cu(100) with Bi in a quarter of its top layer, in which the adatom changes", "Co adatoms on Cu(100), with a solute in a quarter of its top layer, in which the solute changes"], "substrate": "The cell has Bi₄Cu₇₆ and one adatom, in 10.07 × 10.07 Å at 90°, and is 22.6 Å high. It was cut from the fcc crystal (a = 3.561 Å in r²SCAN+rVV10), with close-packed rows along x, and its lowest 32 atoms are held. The added element's arrangement is a chosen model, p(2×2), and wasn't compared with others, such as mixed, clustered or misfitted ones. The clean slab was relaxed in each semilocal method, also from one random shake, which found nothing lower by over 0.02 eV. No other reconstruction was tried, whatever the real face does.", "method": {"r²SCAN+rVV10": "Plane-wave PAW in the DFT code, with a cutoff of 510 eV (the middle of a smooth one), 3 × 3 k-points centred on Γ, Gaussian smearing of 0.15 eV extrapolated to zero, and a dipole correction. Spin is collinear, with a free moment. Each site and saddle is converged to 0.03 eV/Å on DFT's own forces, and each saddle's DFT curvature along its path is negative or nearly zero, unless a doubt says otherwise. Forces had an SCF tolerance of 1e-6 eV an atom, which is looser than the default. Each energy had the default, and the program's search for lower electronic states.", "PBEsol": "Converged in the same way at its own lattice constant (+0.1%), with a cutoff of 420 eV. Its points began at r²SCAN+rVV10's, and it had no search of its own for other sites or paths.", "RPBE": "Converged in the same way at its own lattice constant (+3.2%), with a cutoff of 420 eV. Its points began at r²SCAN+rVV10's, and it had no search of its own for other sites or paths.", "search": "The learned potential PET-OMat-S v1.0.0, corrected to this case's 35 r²SCAN+rVV10 points, proposed the structures. From 10 unlike places it found 2 sites and traced 2 paths between sites, and 5 exchanges with one surface atom, of which DFT followed the lowest if it came within about 0.6 eV of the hops. Every energy here is DFT's, but which sites a saddle joins, and the stability of each point in other directions, rest on that corrected potential.", "left_out": "The energies have no zero-point or thermal part, and no spin–orbit coupling. The cell is neutral, and the surface has no defects but those named."}, "known_errors": ["No measurement on a strained, capped, alloyed or partly covered metal was compared. Against 87 measured barriers on flat faces, mostly of metals, r²SCAN+rVV10's median error is 26% (0.08 eV), more often too high than too low, which misses our mark of 20%. Between cases that share an adatom or a substrate and differ by over 0.1 eV, it has the right order in 169 of 186 pairs, with a mean error of 47% of the mean difference. The measurements have errors too, and those of different laboratories sometimes differ severalfold. On the 67 that all three have, the median errors are 25% in r²SCAN+rVV10, 26% in PBEsol and 19% in RPBE.", "Against 26 measured adsorption energies of metal atoms, nearly all on metals, r²SCAN+rVV10's median error is 26% (0.53 eV; always guessing the measured median gives 15%), and it binds too strongly in 21. That misses our mark of 10%.", "A harder search from other starts, begun on another potential, was made for 24 random cases of this sort. It changed none of 31 barriers by over 0.03 eV, and 2 more had a value in only one of the searches. Rearranged structures are only met by chance, and it met one over 0.1 eV below the usual search's lowest in 1 of those cases. In one its lowest site was 1.6 eV (20%) higher.", "In 15 random cases on flat metals, two more layers with a finer k-mesh and more vacuum changed barriers by a mean of 0.01 eV (2% of their mean size) and at most 0.03 eV, and adsorption energies by a mean of 0.04 eV (1% or less of their mean size) and at most 0.14 eV. In 1 case the larger cell gave no barrier. In one more the two cells' lowest sites were unlike structures, 2.8 eV apart.", "In 11 random cases on flat metals, a wider cell changed barriers by a mean of 0.01 eV (3% of their mean size) and at most 0.07 eV, and adsorption energies by a mean of 0.04 eV (1% of their mean size) and at most 0.11 eV. In one more the two cells' lowest sites were unlike structures, 1.1 eV apart."], "meanings": "An adsorption energy is from the clean slab and the free atom, and is negative where the atom binds. A barrier for hopping is the highest saddle on the lowest route that was found from the adatom's lowest site to a copy of it, less that site's energy. A structure counts as rearranged, and not as a site, if an atom of the slab has left its place, or if the adatom lies over 2 Å below where it would touch the slab from above (by covalent radii). In an exchange the adatom takes a surface atom's place, and that atom becomes the adatom. Its barrier also counts from the lowest site.", "doubts": ["Some of these results are doubtful; see the notes after them."], "energies_eV": {"barrier for hopping, in the easiest direction": {"r²SCAN+rVV10": 0.446, "PBEsol": 0.531, "RPBE": 0.386}, "barrier for exchange with a surface atom": {"r²SCAN+rVV10": 0.099, "PBEsol": 0.118, "RPBE": 0.074}, "adsorption energy": {"r²SCAN+rVV10": -2.913, "PBEsol": -3.259, "RPBE": -2.221}, "energy after an exchange, from the adatom's lowest site": {"r²SCAN+rVV10": -1.266}, "adsorption energy in the rearranged structure": {"r²SCAN+rVV10": -4.185}}, "agreement_between_methods": ["The barrier for hopping spans 0.145 eV among these 3 methods, or 32% of their mean size.", "The adsorption energy spans 1.038 eV among these 3 methods, or 37% of their mean size.", "Of the easiest hop and exchange, exchange is lower in r²SCAN+rVV10, PBEsol and RPBE.", "They agree on the sign of each energy that more than one of them gives."], "rates_per_second": {"about": "At 25, 100, 250 and 400 °C, for crossing one copy of that saddle from the site that its barrier counts from, by transition-state theory with no tunnelling or recrossing. Every method takes r²SCAN+rVV10's prefactors, which treat the adatom alone, on a held slab, as a quantum harmonic oscillator. The prefactors haven't been checked against measurements, and an error of 0.1 eV in a barrier changes a rate 49-fold at 25 °C and 5.6-fold at 400 °C.", "hopping, in the easiest direction": {"prefactor": "3.3e12, 3.3e12, 3.3e12, 3.3e12 (from vibrations of 2.9, 4.6 and 5.3 THz at the site, and 4.1 and 5.3 THz across the saddle)", "r²SCAN+rVV10": "9.5e4, 3.1e6, 1.6e8, 1.5e9", "PBEsol": "3.5e3, 2.2e5, 2.5e7, 3.4e8", "RPBE": "9.8e5, 2.0e7, 6.2e8, 4.2e9", "fastest_over_slowest": "2.8e2, 91, 25, 12"}, "exchange with a surface atom": {"prefactor": "3.3e12, 3.3e12, 3.3e12, 3.3e12 (assumed to be that for hopping in the easiest direction, so these rates may be tenfold off or more)", "note": "The barrier is under 3 kT from 25 °C in RPBE, and from 250 °C in r²SCAN+rVV10 and PBEsol. The motion is then no longer by separate hops, and the rate is only a scale.", "r²SCAN+rVV10": "7.0e10, 1.5e11, 3.6e11, 5.9e11", "PBEsol": "3.3e10, 8.3e10, 2.4e11, 4.3e11", "RPBE": "1.8e11, 3.3e11, 6.3e11, 9.1e11", "fastest_over_slowest": "5.5, 3.9, 2.7, 2.1"}}, "routes_in_r²SCAN+rVV10": {"barrier for hopping, in the easiest direction": "Routes of this height span the whole plane. On the corrected potential one of them has 2 moves, of 1.9 and 3.1 Å, and advances by (0.0, -5.0) Å.", "barrier for exchange with a surface atom": "On the corrected potential the Bi atom that is pushed out ends 3.7 Å from where the adatom was."}, "sites_and_saddles_in_r²SCAN+rVV10": {"lowest site": {"place": "0.4 Å from a fourfold hollow", "nearest_neighbours_A": "1 Cu at 2.34, 2 Cu at 2.44, 1 Bi at 2.63", "height_over_the_clean_slab's_outermost_atom_A": 0.86, "most_displaced_atom_of_the_slab": "Bi, by 0.52 Å", "adatom's_Bader_charge_e": 0.16, "adatom's_Hirshfeld_moment_muB": 2.07, "cell's_moment_muB": 2.17, "change_in_the_work_function_eV": -0.15, "atoms_around_the_adatom_A": "Co 0.00 0.00 0.00; Cu 1.02 1.01 -1.85; Cu -1.54 0.78 -1.73; Cu 0.77 -1.55 -1.73; Bi -1.83 -1.82 -0.52; Cu -0.31 -0.31 -3.56; Bi 3.36 -1.56 -0.90; Bi -1.56 3.36 -0.90; Cu 0.97 3.51 -1.79; Cu 3.51 0.97 -1.79; Cu -0.31 2.23 -3.51; Cu 2.23 -0.32 -3.51"}, "saddle of the hop": {"energy_over_the_lowest_site_eV": 0.446, "place": "the site atop an atom", "nearest_neighbours_A": "1 Cu at 2.30, 1 Bi at 2.69, 1 Bi at 2.76", "height_over_the_clean_slab's_outermost_atom_A": 1.21, "most_displaced_atom_of_the_slab": "Bi, by 0.37 Å", "adatom's_Bader_charge_e": 0.17, "adatom's_Hirshfeld_moment_muB": 2.09, "cell's_moment_muB": 2.17, "change_in_the_work_function_eV": -0.11, "adatom's_rough_share_of_the_motion_along_the_path": 0.95, "atoms_around_the_adatom_A": "Co 0.00 0.00 0.00; Cu 0.00 -0.11 -2.30; Bi 0.00 -2.55 -0.84; Bi 0.00 2.52 -1.14; Cu -2.47 0.02 -2.09; Cu 2.47 0.02 -2.09; Cu 2.38 -2.49 -2.12; Cu -2.38 -2.49 -2.12; Cu 2.50 2.55 -2.13; Cu -2.50 2.55 -2.13"}, "saddle of the exchange": {"energy_over_the_lowest_site_eV": 0.099, "nearest_neighbours_A": "2 Cu at 2.35, 1 Cu at 2.44, 1 Bi at 2.59", "height_over_the_clean_slab's_outermost_atom_A": 0.57, "most_displaced_atom_of_the_slab": "Bi, by 1.23 Å, with its neighbours 1 Co at 2.59, 2 Cu at 2.60, 1 Cu at 2.95 Å", "adatom's_Bader_charge_e": 0.13, "adatom's_Hirshfeld_moment_muB": 2.02, "cell's_moment_muB": 2.09, "change_in_the_work_function_eV": -0.03, "adatom's_rough_share_of_the_motion_along_the_path": 0.43, "atoms_around_the_adatom_A": "Co 0.00 0.00 0.00; Cu 1.21 -1.31 -1.52; Cu -1.31 1.21 -1.52; Cu -1.36 -1.36 -1.50; Bi 1.83 1.83 0.16; Cu -0.08 -0.08 -3.24; Bi 1.17 -3.83 -0.60; Bi -3.83 1.16 -0.60; Cu 2.42 -0.13 -3.26; Cu -0.14 2.42 -3.26; Cu 3.66 1.03 -1.50; Cu 1.02 3.66 -1.50; Cu -0.09 -2.63 -3.22; Cu -2.63 -0.09 -3.22"}, "end of the exchange": {"energy_over_the_lowest_site_eV": -1.266, "nearest_neighbours_A": "2 Cu at 2.41, 1 Cu at 2.49, 2 Cu at 2.50, 1 Cu at 2.51, 2 Cu at 2.54, 1 Bi at 2.57", "height_over_the_clean_slab's_outermost_atom_A": -0.92, "most_displaced_atom_of_the_slab": "Bi, by 1.90 Å, with its neighbours 1 Co at 2.57, 2 Cu at 2.67, 1 Cu at 2.77 Å", "place": "in the place of the atom that it pushed out", "adatom's_Bader_charge_e": 0.12, "adatom's_Hirshfeld_moment_muB": 1.84, "cell's_moment_muB": 1.98, "change_in_the_work_function_eV": 0.08, "atoms_around_the_adatom_A": "Co 0.00 0.00 0.00; Cu 0.04 -2.41 0.00; Cu -2.41 0.04 0.00; Cu -1.22 -1.22 -1.79; Cu 2.50 -0.05 0.06; Cu -0.05 2.50 0.06; Cu 1.27 1.27 -1.75; Cu -1.25 1.31 -1.78; Cu 1.31 -1.25 -1.78; Bi 1.12 1.12 2.03; Cu -2.46 -2.46 -0.01; Cu 0.03 0.03 -3.53; Cu 2.51 2.51 0.07; Cu -2.52 2.54 0.00; Cu 2.54 -2.52 0.00"}, "rearranged structure": {"energy_over_the_lowest_site_eV": -1.272, "nearest_neighbours_A": "1 Cu at 2.44, 1 Cu at 2.49, 1 Cu at 2.52, 2 Cu at 2.53, 1 Cu at 2.55, 1 Cu at 2.56, 1 Bi at 2.63, 1 Bi at 2.69", "height_over_the_clean_slab's_outermost_atom_A": -0.84, "most_displaced_atom_of_the_slab": "Bi, by 3.96 Å, with its neighbours 1 Cu at 2.61, 1 Co at 2.63, 1 Cu at 2.67, 1 Cu at 2.75 Å", "adatom's_Bader_charge_e": 0.11, "adatom's_Hirshfeld_moment_muB": 1.83, "cell's_moment_muB": 1.95, "change_in_the_work_function_eV": 0.09, "atoms_around_the_adatom_A": "Co 0.00 0.00 0.00; Cu 2.44 -0.01 -0.07; Cu -2.49 -0.03 0.01; Cu 1.20 -1.30 -1.80; Cu 0.05 2.53 -0.08; Cu -1.26 1.22 -1.82; Cu 1.25 1.24 -1.84; Cu -1.27 -1.30 -1.80; Bi -1.13 1.38 1.94; Bi 0.00 -2.57 0.80; Cu 2.51 2.50 -0.08; Cu -2.51 2.54 -0.04; Cu 2.54 -2.53 -0.08; Cu -0.01 -0.03 -3.59; Cu -2.56 -2.55 -0.08"}}, "clean_surface": {"work_function_eV": {"r²SCAN+rVV10": 4.19, "PBEsol": 4.13, "RPBE": 3.93}}, "free_atom": {"moment_muB": {"r²SCAN+rVV10": 3.0, "PBEsol": 3.0, "RPBE": 3.0}}, "notes_on_the_results": {"doubts": ["The search met a structure in which the atom has gone beneath the surface, or displaced or reacted with its atoms, and which is 1.27 eV lower in r²SCAN+rVV10. So any barriers are those of a metastable adatom, and the barrier to that structure, which wasn't calculated, may be lower."]}, "run_times": ["r²SCAN+rVV10 relaxation of a bulk metal in the DFT code (1 atoms): 8 s on 8 vCPUs (AMD EPYC).", "r²SCAN+rVV10 relaxation of a clean slab (80 atoms): 392 s on 16 vCPUs (AMD EPYC).", "search for sites and paths on the learned potential PET-OMat-S v1.0.0 (81 atoms): 275 s on 8 vCPUs (AMD EPYC).", "r²SCAN+rVV10 single points that steer the search in the DFT code, 10 runs (81 atoms): 341 to 730 s each on 16 vCPUs (AMD EPYC, Intel Xeon).", "search for sites and paths on the learned potential PET-OMat-S v1.0.0, corrected to the DFT points so far, 4 runs (81 atoms): 288 to 596 s each on 8 vCPUs (AMD EPYC, Intel Xeon).", "r²SCAN+rVV10 points that settle a minimum, and its search for lower states, in the DFT code, 4 runs (81 atoms): 734 to 2,702 s each on 16 vCPUs (AMD EPYC, Intel Xeon).", "r²SCAN+rVV10 points that settle a saddle, and its search for lower states, in the DFT code, 2 runs (81 atoms): 3,610 to 4,678 s each on 16 vCPUs (Intel Xeon).", "r²SCAN+rVV10 single point of a clean slab, with the search for lower states, in the DFT code (80 atoms): 684 s on 16 vCPUs (AMD EPYC).", "r²SCAN+rVV10 states of a free atom in the DFT code (1 atoms): 152 s on 8 vCPUs (AMD EPYC).", "r²SCAN+rVV10 single points for the adatom's vibrations in the DFT code, 2 runs (81 atoms): 1,543 to 3,128 s each on 16 vCPUs (AMD EPYC, Intel Xeon).", "PBEsol relaxation of a bulk metal in the DFT code (1 atoms): 7 s on 8 vCPUs (AMD EPYC).", "PBEsol relaxation of a clean slab, 2 runs (80 atoms): 27 to 393 s each on 16 vCPUs (AMD EPYC).", "PBEsol single point of a clean slab, with the search for lower states, in the DFT code (80 atoms): 368 s on 16 vCPUs (Intel Xeon).", "PBEsol states of a free atom in the DFT code (1 atoms): 26 s on 8 vCPUs (AMD EPYC).", "PBEsol points that settle a minimum, and its search for lower states, in the DFT code (81 atoms): 664 s on 16 vCPUs (Intel Xeon).", "PBEsol points that settle a saddle, and its search for lower states, in the DFT code, 2 runs (81 atoms): 615 to 1,295 s each on 16 vCPUs (AMD EPYC, Intel Xeon).", "RPBE relaxation of a bulk metal in the DFT code (1 atoms): 6 s on 8 vCPUs (AMD EPYC).", "RPBE relaxation of a clean slab, 2 runs (80 atoms): 34 to 374 s each on 16 vCPUs (AMD EPYC, Intel Xeon).", "RPBE single point of a clean slab, with the search for lower states, in the DFT code (80 atoms): 444 s on 16 vCPUs (AMD EPYC).", "RPBE states of a free atom in the DFT code (1 atoms): 30 s on 8 vCPUs (AMD EPYC).", "RPBE points that settle a minimum, and its search for lower states, in the DFT code (81 atoms): 478 s on 16 vCPUs (Intel Xeon).", "RPBE points that settle a saddle, and its search for lower states, in the DFT code, 2 runs (81 atoms): 1,404 to 2,588 s each on 16 vCPUs (Intel Xeon)."]}